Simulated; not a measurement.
{"formula": "SrRh2(SeO3)4", "space_group": "P2/m", "property": "band gap under pressure", "method": {"name": "r²SCAN, from cells of slightly less and more volume with the shape and atoms relaxed, at 0 K", "program": "dft", "known_error": "In our tests of r²SCAN on nine mostly stiff crystals without moments, the gap's dE/d ln V was on average 1.0 eV from the measured one and its dE/dP 7 meV per GPa, though a soft crystal's error per GPa can be many times that."}, "notes": ["The remaining notes are on the crystal's structure and ground state.", "In our tests on compounds of Rh, Ir, Pd, Pt or Au with oxygen or a halogen, the gap in r²SCAN was typically 30 to 50% narrower than HSE06's, which may itself be too wide."], "caution": "Some of these results are doubtful; see the notes after them.", "structure": {"cell": {"a": 7.026, "b": 5.383, "c": 7.021, "beta": 91.63}, "sites": [["Sr", "1a", 0, 0, 0], ["Rh", "1c", 0, 0, 0.5], ["Rh", "1e", 0.5, 0.5, 0], ["Se", "2m", 0.4176, 0, 0.7746], ["Se", "2n", 0.213, 0.5, 0.3995], ["O", "2m", 0.2829, 0, 0.5702], ["O", "2n", 0.4144, 0.5, 0.2734], ["O", "4o", 0.0785, 0.2587, 0.3026], ["O", "4o", 0.314, 0.2335, 0.9071]], "relaxed_in": "r²SCAN", "starting_structure": "a guess, made by putting other elements into another crystal's structure, and relaxing or resizing it with learned potentials"}, "values": {"gap_slope_with_pressure_meV_per_GPa": 9.9, "gap_slope_with_log_volume_eV": -0.6, "least_direct_gap_slope_with_log_volume_eV": -1.82, "hydrostatic_bulk_modulus_GPa": 60.4}, "ground_state": {"method": "r²SCAN", "program": "dft", "energy_above_hull_meV_per_atom": 0, "band_gap_eV": 1.72, "magnetic_order": "none"}, "notes_on_the_results": {"notes": ["With 2% less and more volume (steps of 0.02 in ln V), and the shape and atoms relaxed, the pressure changes by +1.26 and −1.15 GPa, which is a bulk modulus of 60.4 GPa. Each 1% of volume changes a by 0.45%, b by 0.10% and c by 0.45%, and the angles too.", "The r²SCAN gap changes by +11 meV when squeezed and by −13 meV when stretched, so dE/d ln V is −0.60 eV and dE/dP is 9.9 meV per GPa.", "The least direct gap changes by +37 meV when squeezed and by −36 meV when stretched, so its dE/d ln V is −1.82 eV and its dE/dP is 30.1 meV per GPa.", "A slope of under 1 eV in the volume is within the method's error, so even its sign is unsure."]}, "run_times": {"this_property": ["r²SCAN relaxation in a fixed cell, 7 runs (19 atoms, 144 k-points): from 18 s (2 steps) to 34 s (5 steps) on 16 vCPUs (AMD EPYC), summing to 3.0 min.", "r²SCAN single point with band energies, 3 runs (19 atoms, 48 k-points, bands at 59 k-points): 9 to 11 s each on 16 vCPUs (AMD EPYC), summing to 31 s.", "Together these used 56 vCPU-minutes."]}}